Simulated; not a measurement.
{"what": "the N 1s XPS line, atom by atom", "series": ["the N 1s line in this stack, by the atom's bonds and depth, with typical atoms of the commonest and the most unlike bondings", "the N 1s line of N in each bonding at an interface, from that of the TiN electrode there, by the stack"], "stack": "amorphous SiO₂ between TiN(001) electrodes with 1.7 more O per nm²", "model": "The clean cell has 266 atoms and an area of 116 Å², with sides of 10.8 and 10.8 Å. It repeats the electrode and the oxide with no vacuum, so it's a shorted capacitor with two interfaces, whose outer planes of metal are 20.8 Å apart. The electrode is 5 atomic planes of rock-salt TiN(001). It has r²SCAN's lattice. The oxide has 2 O atoms beyond its formula for each interface. The learned potential PET-MAD melted the oxide and cooled it over 19 ps to its bulk's density, with springs that kept the electrode whole, the silica fully bonded and the layers from mixing. r²SCAN took the lowest of 2 such stacks, tried 14 local disturbances on it (none of the last round lowered it by over 0.06 eV), and relaxed its atoms and period. It is one model, and a real interface has many structures. A barrier comes from a straight line through the oxide's inner potentials, extended towards the metal, though in a glass they can bend. ", "method": "XPS binding energies by ΔSCF in VASP 6.6.1, with plane waves to 420 eV and PAW potentials, in the meta-GGA r²SCAN, the meta-GGA LAK and the GGA PBEsol, each self-consistent. A binding energy is the total energy with one core electron taken from one atom, less the ground state's, with the atoms held. The valence electrons relax about the hole. The hole is spherical and has no spin, and the other core electrons are frozen, so there are no multiplets, spin–orbit splittings, satellites or widths. The structures were relaxed beforehand in our DFT code's r²SCAN. The runs have the one k-point (¼, ¼, 0), 0.2 eV of Gaussian smearing and no spin. The electron goes to the Fermi level, so the cell stays neutral. The hole's periodic images are removed by this study's own model of a Gaussian charge between grounded plates, with the oxide's calculated optical permittivity. The metal's electrons screen the hole, partly on its own atom, whose gain is counted in the bands within about 1 eV of the Fermi level. Holes are made only in the metal and within about 5.5 Å of it, since in so small a cell a further one and its images can pull the oxide's conduction band down to the Fermi level. The PAW files are N, O, Si_GW and Ti_sv. Where mixing didn't settle, a run went on by direct minimisation, and any error from FEXCP is that first try's.", "known_errors": "Against measurements, this study's HSE06 values (r²SCAN's at metals) were off on average by 0.32 eV (28.4%) in 55 shifts of atoms at interfaces or defects (with the right sign in 50 of the 51 of 0.3 eV or more), 0.33 eV (12.1%) in 16 shifts between layers (with the right sign in 16 of the 16 of 0.3 eV or more) and 0.42 eV (42% of a typical shift of 1 eV) in 38 lines counted from another element's or from a metal's Fermi level. Our marks are 25% with nine right signs in ten for each of the first two groups, and 0.5 eV for the third. By those, the first misses. Without GeO₂'s values, whose miss led us to change Ge's PAW file, the first group was 0.29 eV (26.6%) off, and the first misses. 49 more measured values have no calculated one. A measured peak's assignment to a bonding is itself often inferred, and some were measured on another shell, as Ga's and Ge's 3d. As a test of the frozen core, HSE06's shifts between gas molecules were set against all-electron ΔSCF in PySCF: N 1s was, on average over 5 shifts, 0.07 eV (2%) off. The oxide's binding energies include this model's interface dipole, and are probably too high: against 18 measurements, such stacks' barriers for electrons in our DFT code's HSE06 were 0.8 eV off on average (25%) with oxidised interfaces and 1.3 eV (42%) with stoichiometric ones, mostly too low. In r²SCAN, in two stacks on Ru, a 4 × 4 mesh of k-points lowered the metal's line by 0.12 to 0.13 eV, which can be most of a metal atom's shift, and six of the oxide's by up to 0.06 eV (6% of a shift of 1 eV). In four stacks, twice the area moved eight of the oxide's lines by −0.07 to +0.12 eV. It raised most those whose hole draws part of an electron into the oxide, as happens where the barrier is low. ", "conventions": "A shift is positive where the binding energy is higher, and counts from a layer's mean line in the clean stack: N 1s from that of the electrode. A mean line is that of the layer's regular inner atoms, with their mean initial state and the mean screening of up to three of them. In the oxide they are those 3 to 5.5 Å from the metal, which screens them more than it would a thick film, and so unevenly that this zero is uncertain by a few tenths of an eV. A shift's initial-state part is that of the core's Kohn–Sham level in the ground state, and its final-state part is the rest, which comes from how the hole is screened. Each binding energy is calculated as a difference from the same line in a gas, and put on an absolute scale by the measured N 1s at 405.56 eV in NH₃ (as given in Huang, J. Chem. Theory Comput., 20, 7990, 2024). A shift uses no measured value. Bader charges are our DFT code's, in r²SCAN, without the hole. Atoms keep their numbers in the clean stack. A depth counts from the plane that divides two layers, which an interface's own atoms can lie on either side of.", "mean_lines": [{"line": "N 1s", "layer": "electrode", "inner_atoms": 13, "of_which_a_hole_counts_in_the_mean": 1, "shift_eV": "the zero", "N 1s binding energy from the Fermi level, eV": {"r²SCAN": 397.22, "LAK": 397.17, "PBEsol": 397.44}, "standard_deviation_of_their_initial_state_shifts_in_PBEsol_eV": 0.04}], "atoms_with_a_hole": [{"atom": "N112", "place": "0.5 Å outside the electrode's outer plane at interface 1", "bonds_angstrom": {"Si259": 1.713, "Ti124": 2.195, "Ti123": 2.249, "Ti117": 2.366, "Ti116": 2.369, "Ti94": 2.68}, "bader_charge": -2.11, "N 1s shift, eV": {"r²SCAN": 0.11, "LAK": 0.16, "PBEsol": 0.05}, "parts_of_PBEsol's_shift_eV": {"initial_state": -0.26, "final_state": 0.31}, "N 1s binding energy from the Fermi level, eV": {"r²SCAN": 397.33, "LAK": 397.33, "PBEsol": 397.49}}, {"atom": "N9", "place": "0.7 Å outside the electrode's outer plane at interface 2", "bonds_angstrom": {"Si192": 1.739, "Ti20": 2.135, "Ti13": 2.273, "Ti21": 2.344, "Ti14": 2.513}, "bader_charge": -2.05, "N 1s shift, eV": {"r²SCAN": -0.35, "LAK": -0.33, "PBEsol": -0.38}, "parts_of_PBEsol's_shift_eV": {"initial_state": -0.59, "final_state": 0.21}, "N 1s binding energy from the Fermi level, eV": {"r²SCAN": 396.87, "LAK": 396.84, "PBEsol": 397.06}}, {"atom": "N10", "place": "in the electrode's outer plane at interface 2", "bonds_angstrom": {"Ti44": 2.096, "Ti22": 2.127, "Ti21": 2.129, "Ti14": 2.151, "Ti15": 2.198}, "bader_charge": -1.73, "N 1s shift, eV": {"r²SCAN": -0.62, "LAK": -0.62, "PBEsol": -0.61}, "parts_of_PBEsol's_shift_eV": {"initial_state": -0.47, "final_state": -0.14}, "N 1s binding energy from the Fermi level, eV": {"r²SCAN": 396.6, "LAK": 396.54, "PBEsol": 396.83}}, {"atom": "N69", "place": "4.2 Å into the electrode from the electrode's outer plane at interface 2", "bonds_angstrom": {"Ti77": 2.091, "Ti72": 2.107, "Ti101": 2.113, "Ti49": 2.114, "Ti76": 2.123, "Ti73": 2.131}, "bader_charge": -1.84, "N 1s shift, eV": {"r²SCAN": 0.0, "LAK": 0.0, "PBEsol": 0.0}, "parts_of_PBEsol's_shift_eV": {"initial_state": 0.0, "final_state": 0.0}, "N 1s binding energy from the Fermi level, eV": {"r²SCAN": 397.22, "LAK": 397.17, "PBEsol": 397.43}}], "agreement_of_the_functionals_on_those_shifts": {"margin": 0.1, "all methods": {"on_each_atom's_sign": {"agree": 2, "disagree": 0, "too_close_to_tell": 2}, "on_each_pair's_order": {"agree": 5, "disagree": 0, "too_close_to_tell": 1}}, "LAK against r²SCAN": {"on_each_atom's_sign": {"agree": 3, "disagree": 0, "too_close_to_tell": 1}, "on_each_pair's_order": {"agree": 6, "disagree": 0}, "mean_difference": 0.0175, "mean_absolute_difference_as_percent_of_the_mean_size": 6.5, "mean_absolute_difference_in_changes_between_atoms_as_percent_of_their_mean_size": 6.7}, "PBEsol against r²SCAN": {"on_each_atom's_sign": {"agree": 2, "disagree": 0, "too_close_to_tell": 2}, "on_each_pair's_order": {"agree": 5, "disagree": 0, "too_close_to_tell": 1}, "mean_difference": -0.02, "mean_absolute_difference_as_percent_of_the_mean_size": 9.3, "mean_absolute_difference_in_changes_between_atoms_as_percent_of_their_mean_size": 9.4}}, "PBEsol's initial-state shifts of all the N atoms, with no hole": [{"layer": "electrode", "bonded_to": "four Ti and one Si", "atoms": 1, "mean_eV": -0.59}, {"layer": "electrode", "bonded_to": "five Ti and one Si", "atoms": 1, "mean_eV": -0.26}, {"layer": "electrode", "bonded_to": "five Ti", "atoms": 24, "mean_eV": -0.47, "range_eV": [-0.66, -0.33]}, {"layer": "electrode", "bonded_to": "six Ti", "atoms": 39, "mean_eV": 0.03, "range_eV": [-0.12, 0.18]}], "median minutes for one hole on 32 CPUs, with each functional starting from the last one's orbitals": {"PBEsol": 11.4, "r²SCAN": 7.2, "LAK": 5.2}, "run_times": ["single points of the ground state in VASP, in PBEsol, then r²SCAN, then LAK (266 atoms): 2,598 s on 32 vCPUs (AMD EPYC).", "single points with a core hole in VASP, in PBEsol, then r²SCAN, then LAK, 4 runs (266 atoms): 1,220 to 1,853 s each on 32 vCPUs (AMD EPYC, Intel Xeon)."]}